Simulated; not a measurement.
{"series": "Ni(tmeda)(C2H5)Cl* → Ni(tmeda)Cl* + C2H5* (tmeda is tetramethylethylenediamine, C6H16N2), on the clean faces of conductors", "what_changes": "the face", "about": "These values are gathered from the members' own records, and the series may have further members that aren't given here. A pair of members is compared in the methods that have both. The methods disagree on it if two put it in opposite orders, each by more than any stated margin, and it's otherwise too close to tell if one is within that margin. Signs are counted likewise. A percentage is null where the mean size is within the margin. Agreement between methods doesn't show that they're right.", "quantities": [{"quantity": "the reaction's energy, in eV", "methods_and_checks": ["Plane-wave PAW DFT. rev-vdW-DF2 made the structures and vibrations, from starts that learned potentials proposed, and r²SCAN+rVV10, optB88-vdW and RPBE are single points on those structures. optB88-vdW is close kin to rev-vdW-DF2, so their agreement shows little, and RPBE has no dispersion, so it binds large fragments too weakly. A star marks what is adsorbed. Each fragment is alone in its cell on a clean face, where a film that grows is crowded and rough. Energies are electronic, with no zero-point energy unless they say so. Against 9 binding energies of H, O and small molecules on Ru, Rh and Ir, derived from measurements, the mean absolute error was 0.33 eV (29% of the mean size) in rev-vdW-DF2, 0.49 (43%) in r²SCAN+rVV10, 0.33 (29%) in optB88-vdW and 0.29 (25%) in RPBE. In rev-vdW-DF2, all of them were too strong. RPBE's error is mostly that of NH₃ and two alkanes, which it binds too weakly or not at all. In rev-vdW-DF2, 7 differences between them of over 0.2 eV (0.61 on average) were 25% off, and 100% had the right sign. So rev-vdW-DF2 missed our pass mark (0.2 eV and 25%, with differences under 50% off and 85% right in sign). Trends between faces are barely tested. No measured case had a halogen, a precursor or a large ligand, or was on Mo or a compound. In all 26 whole reactions that were checked against tabulated enthalpies (of metal halides, carbonyls and RuO₄), all four methods put the way from the gaseous precursor to the film too far uphill, by a mean 1.6 to 1.9 eV a molecule (47% to 57% of the mean size). Their spread doesn't show this error, and how it's shared among the steps is unknown."], "members": [{"member": "Ni(111)", "rev-vdW-DF2": -0.74, "r²SCAN+rVV10": -0.85, "optB88-vdW": -0.69, "RPBE": -1.06}, {"member": "NiAl(100)", "note": "Ni(tmeda)(C2H5)Cl* has a pose 1.27 eV lower in rev-vdW-DF2 that counts as broken, though its Ni–C distance is only 2.58 Å, so its energy depends on where a bond is taken to end.", "rev-vdW-DF2": -2.61, "r²SCAN+rVV10": -2.7, "optB88-vdW": -2.59, "RPBE": -2.49}, {"member": "NiAl(110)", "rev-vdW-DF2": -0.8, "r²SCAN+rVV10": -0.72, "optB88-vdW": -0.78, "RPBE": -0.45}, {"member": "Ni₂Al₃(10-11)", "note": "Ni(tmeda)(C2H5)Cl* has a pose 0.84 eV lower in rev-vdW-DF2 that counts as broken, though its Ni–C distance is only 2.53 Å, so its energy depends on where a bond is taken to end.", "rev-vdW-DF2": -1.72, "r²SCAN+rVV10": -1.76, "optB88-vdW": -1.7, "RPBE": -1.47}], "agreement": {"margin": 0.05, "all methods but RPBE": {"on_each_member's_sign": {"agree": 4, "disagree": 0}, "on_each_pair's_order": {"agree": 5, "disagree": 1}}, "all methods": {"on_each_member's_sign": {"agree": 4, "disagree": 0}, "on_each_pair's_order": {"agree": 5, "disagree": 1}}, "r²SCAN+rVV10 against rev-vdW-DF2": {"on_each_member's_sign": {"agree": 4, "disagree": 0}, "on_each_pair's_order": {"agree": 5, "disagree": 1}, "mean_difference": -0.04, "mean_absolute_difference_as_percent_of_the_mean_size": 5.5, "mean_absolute_difference_in_changes_between_members_as_percent_of_their_mean_size": 9.5}, "optB88-vdW against rev-vdW-DF2": {"on_each_member's_sign": {"agree": 4, "disagree": 0}, "on_each_pair's_order": {"agree": 6, "disagree": 0}, "mean_difference": 0.0275, "mean_absolute_difference_as_percent_of_the_mean_size": 1.9, "mean_absolute_difference_in_changes_between_members_as_percent_of_their_mean_size": 1.4}, "RPBE against rev-vdW-DF2": {"on_each_member's_sign": {"agree": 4, "disagree": 0}, "on_each_pair's_order": {"agree": 5, "disagree": 1}, "mean_difference": 0.1, "mean_absolute_difference_as_percent_of_the_mean_size": 17.7, "mean_absolute_difference_in_changes_between_members_as_percent_of_their_mean_size": 32.8}}}, {"quantity": "the barrier, as the rise from the reactants to the highest of them, the top and the products, in eV", "methods_and_checks": ["Plane-wave PAW DFT. rev-vdW-DF2 made the structures and vibrations, from starts that learned potentials proposed, and r²SCAN+rVV10, optB88-vdW and RPBE are single points on those structures. optB88-vdW is close kin to rev-vdW-DF2, so their agreement shows little, and RPBE has no dispersion, so it binds large fragments too weakly. A star marks what is adsorbed. Each fragment is alone in its cell on a clean face, where a film that grows is crowded and rough. Energies are electronic, with no zero-point energy unless they say so. Against 15 barriers of small molecules on Ru, Rh, Ir and NiAl, derived from measurements (three are those of functionals that match molecular beams, one of them RPBE), the mean absolute error was 0.41 eV (46% of the mean size) in rev-vdW-DF2, 0.50 (55%) in r²SCAN+rVV10, 0.35 (39%) in optB88-vdW and 0.16 (18%) in RPBE. On average rev-vdW-DF2 put the 7 from the gas 0.56 eV (77%) too low, the 5 splittings on the surface 0.29 eV (31%) too low and the 3 recombinations 0.28 eV (22%) too high. In rev-vdW-DF2, 29 differences between them of over 0.2 eV (0.87 on average) were 58% off, and 86% had the right sign. So rev-vdW-DF2 missed our pass mark (0.2 eV and 25%, with differences under 50% off and 85% right in sign). RPBE met it. Trends between faces are barely tested. No measured case had a halogen, a precursor or a large ligand, or was on Mo or a silicide. In all 26 whole reactions that were checked against tabulated enthalpies (of metal halides, carbonyls and RuO₄), all four methods put the way from the gaseous precursor to the film too far uphill, by a mean 1.6 to 1.9 eV a molecule (47% to 57% of the mean size). Their spread doesn't show this error, and how it's shared among the steps is unknown."], "members": [{"member": "Ni(111)", "rev-vdW-DF2": 0.17, "r²SCAN+rVV10": 0.04, "optB88-vdW": 0.16, "RPBE": 0.25}, {"member": "NiAl(100)", "note": "On the lowest proposed path DFT found no saddle, and its start relaxed straight to the products. Ni(tmeda)(C2H5)Cl* has a pose 1.27 eV lower in rev-vdW-DF2 that counts as broken, though its Ni–C distance is only 2.58 Å, so its energy depends on where a bond is taken to end.", "r²SCAN+rVV10": 0.05, "optB88-vdW": 0.03, "RPBE": 0.0}, {"member": "NiAl(110)", "rev-vdW-DF2": 0.92, "r²SCAN+rVV10": 0.75, "optB88-vdW": 1.01, "RPBE": 1.17}, {"member": "Ni₂Al₃(10-11)", "note": "The Ni–C distance is already 2.42 Å in the minimum before this saddle, as such a bond is stretched in the reactant too. Ni(tmeda)(C2H5)Cl* has a pose 0.84 eV lower in rev-vdW-DF2 that counts as broken, though its Ni–C distance is only 2.53 Å, so its energy depends on where a bond is taken to end.", "rev-vdW-DF2": 0.3, "r²SCAN+rVV10": 0.37, "optB88-vdW": 0.3, "RPBE": 0.31}]}]}